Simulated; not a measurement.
{"formula": "Sc3OS", "space_group": "Cmcm", "property": "electric field gradients and quadrupole couplings", "method": {"name": "r²SCAN", "program": "dft", "known_error": "In our tests on 74 crystals, 83 quadrupole couplings of various elements lay typically 10% from the measured ones, and within 25% four times in five, though small ones can be far off."}, "notes": ["The gradients are for atoms at rest. Vzz is the tensor's principal value of largest size. A coupling is the size of eQVzz/h, for the isotope's tabulated quadrupole moment Q (Stone, IAEA, INDC(NDS)-0833, 2021). A site's number counts its element's sites in the structure's order."], "caution": "Some of these results are doubtful; see the notes after them.", "structure": {"cell": {"a": 3.329, "b": 19.465, "c": 5.064}, "sites": [["Sc", "4c", 0, 0.0415, 0.25], ["Sc", "4c", 0, 0.1941, 0.25], ["Sc", "4c", 0, 0.3977, 0.25], ["O", "4c", 0, 0.6204, 0.25], ["S", "4c", 0, 0.7962, 0.25]], "relaxed_in": "r²SCAN", "starting_structure": "a calculated one from the Alexandria database"}, "values": {"sites": {"Sc1": {"Vzz_1e21_V_per_m2": 1.42, "asymmetry": 0.48, "Vzz_axis": "along c", "isotope": "45Sc", "quadrupole_coupling_size_MHz": 7.58, "highest_NQR_line_MHz": 1.59}, "Sc2": {"Vzz_1e21_V_per_m2": 0.51, "asymmetry": 0.61, "Vzz_axis": "along c", "isotope": "45Sc", "quadrupole_coupling_size_MHz": 2.74, "highest_NQR_line_MHz": 0.564}, "Sc3": {"Vzz_1e21_V_per_m2": 5.44, "asymmetry": 0.39, "Vzz_axis": "along c (towards a neighbouring O)", "isotope": "45Sc", "quadrupole_coupling_size_MHz": 28.9, "highest_NQR_line_MHz": 6.1}, "O": {"Vzz_1e21_V_per_m2": 1.57, "asymmetry": 0.8, "isotope": "17O", "quadrupole_coupling_size_MHz": 0.974, "highest_NQR_line_MHz": 0.266}, "S": {"Vzz_1e21_V_per_m2": -1.83, "asymmetry": 0.02, "isotope": "33S", "quadrupole_coupling_size_MHz": 3.07, "highest_NQR_line_MHz": 1.54}}}, "ground_state": {"method": "r²SCAN", "program": "dft", "energy_above_hull_meV_per_atom": 77, "magnetic_order": "none"}, "notes_on_the_results": {"notes": ["At O and S, a coarser mesh of k-points may change the gradient by up to a quarter, or by 0.04 × 10²¹ V/m² where it is small."]}, "run_times": {"this_property": ["r²SCAN single point with electric field gradients, 2 runs (10 atoms): 8 s (1,120 k-points) and 18 s (2,500 k-points) on 16 vCPUs (AMD EPYC)."]}}